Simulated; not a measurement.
{"material": "amorphous SiO₂/largely crystalline HfO₂ with an oxide layer of 50% Sc and 50% Zr", "family": "dipole layers between amorphous silica and largely crystalline hafnia", "design": {"dopant": "Sc", "codopant": "Zr", "share": 50}, "added_cations_1e14_per_cm2": {"Sc": 3.63, "Zr": 3.63}, "method": "Learned potentials made this structure. NEP89 quenched the two films, and PET-MAD relaxed them, and then, with every mass set to 25 u, melted the middle of the stack at 5000 K, held it at 3200 K for 4.5 ps, cooled it to 1400 K in 9 ps and then to 100 K, and relaxed it. r²SCAN at 500 eV (PAW, Γ point, dipole correction) then relaxed it for up to 12 steps, towards 0.12 eV/Å. Atoms tagged 0 stayed where the potentials put them, and those tagged 2 moved as one body. The undoped stacks' and crystalline oxides' values were calculated beforehand in the DFT code, with the same PAW files. A threshold shift is the vacuum step of a blank, which is the same stack with a layer of HfO₂, less this stack's.", "check_against_measurements": "This method missed its check: for six elements, differences between mean shifts were 0.32 V off, where 0.25 was allowed and predicting no change gives 0.44. That supports a large change's direction, and not its size. The other quantities are unchecked. Measured with Sc alone, in other stacks: −0.05 V for a whole film of its oxide, with fixed charge taken out (Adachi et al., ECS Transactions 11(4), 157, 2007). No measured shift was compared for Zr.", "limits": "There is no silicon channel, gate metal or fixed charge, and the layer was put at the interface by hand. The potentials have no explicit long-range electrostatics. PET-MAD's energies favour large dipoles more than r²SCAN's do, so it probably exaggerates differences between layers. The slab's free faces can set its gap. The melt's height is fixed by an assumed volume for each oxide, which the added thickness mostly repeats.", "note": "This is one small glass. Its step scatters from glass to glass by 0.6 to 1.2 V, depending on the layer, so only the mean of many is a prediction. A state's shares are as the DFT code divides it among the atoms, and another division would give other shares.", "zero_of_the_shifts": "The blank only adds HfO₂ to HfO₂, which should shift nothing, yet its vacuum step lies 0.26 ± 0.05 V from that of the stack with no layer, for an unknown cause. So the zero of these shifts is unsure by about that much, and those from the blank were mostly more negative than the measured ones. This layer's mean shift is negative from the blank and positive from the stack with no layer, so the calculation doesn't show which way it moves a threshold.", "threshold_shift_of_all_cells_V": {"mean": -0.01, "standard_error": 0.059, "cells": 127, "mean_from_the_stack_with_no_layer": 0.251}, "r2SCAN": {"vacuum_step_hafnia_less_silica_eV": -1.874, "slab_gap_eV": 3.957, "highest_filled_state_shares": {"O": 0.94, "Si": 0.02, "Hf": 0.0, "Sc": 0.04, "Zr": 0.0}, "lowest_empty_state_shares": {"O": 0.39, "Si": 0.0, "Hf": 0.28, "Sc": 0.04, "Zr": 0.29}, "threshold_shift_V": 0.783, "largest_force_left_eV_per_angstrom": 0.121, "dopants": {"Sc": {"effective_coordination_number": 4.32, "oxygen_bond_angstrom": 2.027, "share_of_its_oxygens_on_Si": 0.25, "share_of_its_oxygens_on_Hf": 0.56}, "Zr": {"effective_coordination_number": 5.05, "oxygen_bond_angstrom": 2.065, "share_of_its_oxygens_on_Si": 0.35, "share_of_its_oxygens_on_Hf": 0.6}}, "Si_O_Si_bridges": 43, "oxygens_on_one_Si": 10, "O_O_bonds": 0}, "structure_from_the_learned_potentials": {"cell_angstrom": [10.5, 10.5, 29.0], "elements": "O O O Si O O Si Si O O O O O O Si O O Si Si O O O Si O O Si Si Si Si O O O Si Si O O O O O O O O O Si O Si O O O O O O Si Si Si O Si O Si O Si O O Si O Si Si O O O O O O O Hf Hf O O O Hf O O O Hf O Hf Hf O O O O Hf O Hf O O Hf O Hf O Hf O O Hf O Hf O O O O O O Hf O O O O Hf Hf Hf O O O O O Hf O Hf O O O Hf Hf Hf O O Hf O Hf O O O O O O O O Sc O O O O Sc Zr O O O O Zr O Sc Sc Zr O O Zr", "tags": "0101010001001100011110011111000000101000011100110011001110000000111100112121111221111222211111112111122221221222211122112221111212112112212211211111111111111111111111", "positions_angstrom": [[1.491, 1.993, 8.799], [2.107, 4.299, 10.088], [9.067, 2.102, 5.293], [5.993, 9.502, 10.714], [9.126, 8.83, 7.451], [2.58, 6.012, 12.116], [10.117, 4.784, 8.175], [3.852, 3.66, 6.462], [1.049, 8.034, 7.517], [5.424, 8.169, 10.025], [8.272, 7.332, 5.45], [5.706, 0.946, 8.02], [7.302, 2.039, 9.984], [0.341, 10.162, 8.869], [5.2, 6.271, 7.077], [8.322, 10.027, 5.255], [3.523, 3.583, 8.022], [0.888, 0.827, 9.825], [1.924, 4.609, 11.626], [8.607, 10.448, 18.286], [2.139, 0.217, 10.715], [2.605, 4.09, 5.55], [10.39, 8.672, 8.453], [3.903, 0.95, 12.686], [8.243, 4.04, 11.497], [7.238, 2.767, 11.467], [7.444, 2.008, 14.53], [9.449, 5.048, 11.253], [1.323, 4.971, 5.924], [8.034, 4.657, 5.647], [4.728, 7.453, 6.071], [4.507, 6.543, 8.524], [7.152, 0.854, 8.771], [3.943, 8.838, 6.367], [2.827, 7.833, 10.245], [4.949, 4.838, 6.372], [9.974, 4.835, 9.748], [9.481, 3.463, 7.471], [6.614, 1.457, 5.574], [8.233, 0.871, 7.552], [0.058, 4.29, 5.185], [7.212, 10.032, 9.747], [5.092, 3.639, 19.626], [4.052, 7.929, 9.194], [1.112, 4.947, 7.552], [1.286, 8.006, 5.905], [10.296, 1.386, 10.848], [3.616, 2.305, 10.376], [4.82, 10.1, 5.94], [6.773, 6.34, 7.338], [5.784, 3.188, 11.969], [10.068, 7.845, 9.773], [9.26, 3.594, 5.854], [5.319, 1.043, 6.43], [2.686, 3.013, 9.256], [3.377, 8.418, 12.842], [3.579, 0.845, 11.117], [9.29, 6.03, 7.535], [9.034, 8.709, 5.826], [0.013, 8.662, 5.177], [8.076, 6.075, 6.454], [2.578, 8.879, 5.516], [1.52, 6.485, 5.427], [8.101, 0.973, 5.929], [6.186, 9.261, 12.322], [2.436, 7.622, 11.802], [9.88, 7.956, 11.391], [0.332, 4.717, 12.126], [3.565, 8.89, 7.946], [4.25, 2.17, 6.034], [4.788, 0.039, 10.453], [7.825, 1.872, 12.829], [6.922, 5.405, 23.117], [0.848, 3.639, 15.891], [4.21, 5.642, 23.217], [4.683, 9.039, 19.479], [5.862, 1.949, 17.579], [0.326, 10.298, 19.886], [0.099, 7.208, 20.016], [4.327, 1.739, 23.256], [8.234, 0.29, 23.259], [3.162, 2.173, 14.951], [5.066, 7.42, 15.171], [9.478, 8.816, 19.383], [2.946, 8.462, 18.455], [6.992, 7.332, 22.43], [1.428, 3.598, 21.648], [5.288, 7.355, 23.65], [0.008, 3.522, 23.236], [7.979, 0.608, 15.14], [2.566, 0.95, 19.847], [4.025, 5.883, 15.838], [2.425, 0.071, 16.215], [1.941, 10.28, 18.138], [8.335, 1.342, 20.83], [2.823, 5.527, 17.717], [9.584, 9.113, 23.052], [2.538, 6.514, 20.215], [4.069, 5.427, 19.39], [5.268, 7.042, 19.278], [9.7, 1.438, 19.279], [8.05, 8.091, 23.823], [8.337, 6.215, 21.286], [9.2, 5.142, 22.811], [5.717, 1.989, 21.823], [4.323, 1.235, 16.256], [2.741, 2.149, 22.175], [4.92, 5.429, 21.402], [4.065, 0.106, 18.065], [2.356, 5.055, 22.654], [3.005, 0.031, 23.416], [8.509, 9.046, 21.342], [6.412, 3.911, 21.669], [3.247, 2.58, 17.637], [3.334, 9.35, 21.114], [2.281, 3.892, 19.82], [10.283, 6.802, 23.296], [4.2, 8.969, 22.886], [6.737, 7.059, 17.626], [7.273, 9.989, 16.657], [4.657, 3.69, 23.731], [5.518, 0.05, 23.377], [8.045, 3.329, 22.715], [8.222, 7.275, 18.929], [0.194, 5.494, 17.935], [9.132, 5.42, 19.468], [9.834, 3.38, 18.747], [9.411, 1.834, 22.593], [2.412, 3.624, 12.794], [0.232, 0.384, 23.204], [0.254, 1.022, 13.942], [4.338, 1.743, 19.289], [6.854, 0.149, 21.751], [1.48, 7.026, 18.479], [0.44, 8.693, 17.882], [2.903, 7.382, 23.112], [1.714, 0.253, 21.683], [2.182, 6.316, 15.213], [1.32, 6.86, 21.905], [5.825, 8.803, 21.483], [0.304, 1.965, 21.064], [10.459, 4.979, 21.147], [0.862, 8.829, 22.019], [5.613, 0.334, 20.03], [7.966, 5.197, 17.577], [0.875, 7.897, 12.052], [9.886, 5.568, 14.76], [9.349, 4.497, 16.249], [4.392, 4.583, 14.536], [9.076, 6.551, 11.675], [5.39, 5.343, 17.42], [9.181, 9.249, 11.962], [6.545, 3.764, 18.105], [1.445, 3.578, 17.988], [0.695, 1.503, 17.715], [5.405, 10.138, 15.51], [7.52, 4.134, 19.958], [5.814, 2.13, 14.687], [4.338, 2.906, 13.374], [6.157, 8.99, 18.049], [9.573, 0.599, 12.504], [1.289, 1.523, 15.41], [1.135, 4.986, 14.318], [8.162, 3.21, 15.339], [7.71, 8.167, 16.243], [4.963, 8.966, 13.88]]}, "structure_after_r2SCAN": {"cell_angstrom": [10.5, 10.5, 29.0], "elements": "O O O Si O O Si Si O O O O O O Si O O Si Si O O O Si O O Si Si Si Si O O O Si Si O O O O O O O O O Si O Si O O O O O O Si Si Si O Si O Si O Si O O Si O Si Si O O O O O O O Hf Hf O O O Hf O O O Hf O Hf Hf O O O O Hf O Hf O O Hf O Hf O Hf O O Hf O Hf O O O O O O Hf O O O O Hf Hf Hf O O O O O Hf O Hf O O O Hf Hf Hf O O Hf O Hf O O O O O O O O Sc O O O O Sc Zr O O O O Zr O Sc Sc Zr O O Zr", "tags": "0101010001001100011110011111000000101000011100110011001110000000111100112121111221111222211111112111122221221222211122112221111212112112212211211111111111111111111111", "positions_angstrom": [[1.491, 1.993, 8.799], [2.101, 4.318, 10.043], [9.067, 2.102, 5.293], [6.041, 9.485, 10.643], [9.126, 8.83, 7.451], [2.317, 5.962, 12.158], [10.117, 4.784, 8.175], [3.852, 3.66, 6.462], [1.049, 8.034, 7.517], [5.434, 8.165, 9.983], [8.272, 7.332, 5.45], [5.706, 0.946, 8.02], [7.344, 2.071, 9.893], [0.311, 10.179, 8.823], [5.2, 6.271, 7.077], [8.322, 10.027, 5.255], [3.523, 3.583, 8.022], [0.884, 0.81, 9.792], [1.757, 4.508, 11.568], [9.059, 10.312, 17.823], [2.175, 0.146, 10.585], [2.605, 4.09, 5.55], [10.39, 8.672, 8.453], [3.87, 0.932, 12.571], [8.091, 4.242, 11.315], [7.257, 2.863, 11.316], [7.567, 2.062, 14.308], [9.43, 5.089, 11.223], [1.323, 4.971, 5.924], [8.034, 4.657, 5.647], [4.728, 7.453, 6.071], [4.507, 6.543, 8.524], [7.152, 0.854, 8.771], [3.943, 8.838, 6.367], [2.856, 7.746, 10.259], [4.949, 4.838, 6.372], [9.999, 4.906, 9.734], [9.481, 3.463, 7.471], [6.614, 1.457, 5.574], [8.233, 0.871, 7.552], [0.058, 4.29, 5.185], [7.261, 10.026, 9.712], [5.579, 3.437, 19.206], [4.048, 7.919, 9.182], [1.112, 4.947, 7.552], [1.286, 8.006, 5.905], [10.326, 1.365, 10.842], [3.608, 2.296, 10.342], [4.82, 10.1, 5.94], [6.773, 6.34, 7.338], [5.776, 3.205, 11.78], [10.115, 7.857, 9.791], [9.26, 3.594, 5.854], [5.319, 1.043, 6.43], [2.67, 3.019, 9.234], [3.514, 8.202, 12.843], [3.586, 0.802, 11.003], [9.29, 6.03, 7.535], [9.034, 8.709, 5.826], [0.013, 8.662, 5.177], [8.076, 6.075, 6.454], [2.578, 8.879, 5.516], [1.52, 6.485, 5.427], [8.101, 0.973, 5.929], [6.303, 9.215, 12.223], [2.437, 7.594, 11.809], [9.93, 8.005, 11.405], [0.208, 4.501, 12.066], [3.565, 8.89, 7.946], [4.25, 2.17, 6.034], [4.848, 0.037, 10.4], [7.944, 2.054, 12.642], [7.374, 5.223, 22.661], [1.267, 3.544, 15.581], [4.662, 5.46, 22.761], [5.13, 8.83, 19.017], [6.32, 1.703, 17.201], [0.768, 10.129, 19.434], [0.543, 7.052, 19.527], [4.779, 1.558, 22.8], [8.686, 0.109, 22.803], [3.426, 2.164, 14.772], [5.58, 7.253, 15.098], [9.934, 8.635, 18.915], [3.413, 8.251, 17.961], [7.444, 7.151, 21.975], [1.88, 3.416, 21.192], [5.741, 7.173, 23.194], [0.46, 3.341, 22.78], [8.193, 0.624, 14.706], [2.99, 0.785, 19.426], [4.359, 5.804, 15.682], [2.853, -0.092, 15.797], [2.377, 10.078, 17.723], [8.774, 1.165, 20.385], [3.261, 5.193, 17.387], [10.037, 8.931, 22.596], [2.974, 6.341, 19.742], [4.526, 5.21, 19.009], [5.698, 6.84, 18.749], [10.116, 1.271, 18.833], [8.503, 7.909, 23.368], [8.789, 6.033, 20.83], [9.652, 4.96, 22.355], [6.17, 1.807, 21.368], [4.672, 1.131, 15.921], [3.193, 1.967, 21.719], [5.373, 5.248, 20.946], [4.48, -0.078, 17.687], [2.808, 4.873, 22.198], [3.457, -0.15, 22.96], [8.962, 8.864, 20.886], [6.864, 3.729, 21.213], [3.711, 2.396, 17.321], [3.784, 9.172, 20.654], [2.776, 3.703, 19.43], [10.736, 6.62, 22.841], [4.652, 8.787, 22.43], [7.167, 6.922, 17.078], [7.683, 9.906, 16.28], [5.11, 3.508, 23.275], [5.97, -0.132, 22.921], [8.497, 3.148, 22.259], [8.634, 7.166, 18.456], [0.632, 5.286, 17.575], [9.541, 5.307, 19.03], [10.182, 3.181, 18.179], [9.864, 1.652, 22.137], [2.376, 3.537, 12.675], [0.685, 0.203, 22.748], [0.424, 0.87, 13.784], [4.809, 1.546, 18.938], [7.306, -0.032, 21.295], [1.925, 6.844, 17.937], [0.886, 8.538, 17.417], [3.356, 7.201, 22.656], [2.166, 0.071, 21.227], [2.46, 6.514, 15.466], [1.772, 6.678, 21.449], [6.277, 8.622, 21.027], [0.734, 1.815, 20.588], [10.912, 4.805, 20.687], [1.314, 8.647, 21.564], [6.087, 0.12, 19.59], [8.39, 5.109, 17.194], [0.933, 8.081, 12.058], [10.336, 5.562, 14.646], [9.781, 4.302, 15.981], [4.096, 4.694, 14.192], [9.19, 6.586, 11.74], [5.832, 5.082, 16.958], [9.144, 9.258, 11.936], [7.036, 3.557, 17.621], [1.894, 3.385, 17.623], [1.155, 1.326, 17.3], [5.765, 10.03, 15.178], [7.982, 3.957, 19.519], [5.946, 2.182, 14.428], [4.323, 2.875, 13.125], [6.598, 8.838, 17.601], [9.571, 0.581, 12.506], [1.614, 1.372, 15.112], [1.642, 5.15, 14.273], [8.253, 3.181, 15.254], [8.165, 8.122, 15.784], [5.194, 8.751, 13.786]]}, "run_times": ["melt and quench of 2 cells with the learned potential PET-MAD, 64 runs (166 atoms): 2,042 to 5,586 s each on 4 vCPUs (AMD EPYC, Intel Xeon).", "r²SCAN relaxation, 128 runs (166 atoms): 121 to 901 s each on 16 vCPUs (AMD EPYC, Intel Xeon).", "HSE06 single point, 4 runs (166 atoms): 577 to 1,641 s each on 16 vCPUs (AMD EPYC, Intel Xeon)."]}